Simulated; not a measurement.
{"formula": "AuSe", "space_group": "C2/c", "property": "relaxed structure and formation energy", "method": {"name": "r²SCAN", "program": "dft", "known_error": "On compounds other than oxides and halides in our tests, it missed measured formation enthalpies by 0.06 eV per atom and volumes by 1.6% on average. Its competing phases and elements may have used any of our builds. Put on one zero, their energies agreed within 0.13 meV per atom in nine of ten, but about one magnetic run in fifty ended in another state."}, "notes": ["A learned potential took the relaxation's first steps, and DFT finished it. No distortion of lower symmetry was looked for, except any that an order of spins or orbitals brings, so the crystal may be unstable against one.", "The values with spin–orbit coupling rest on a further run, with no atom moved. All the others leave it out.", "The hull is built from a list of measured and predicted phases of these elements, in the same method. Most of those were relaxed by a learned potential and then loosely by DFT, which in a few left the potential's cell as it was.", "In our tests the cohesive energies of 22 transition metals missed by 0.4 eV per atom on average, and a compound carries its elements' errors in proportion.", "The states at the Fermi level are averaged over about 0.1 eV.", "The formation energy is relative to fcc Au and trigonal Se."], "values": {"formation_energy_eV_per_atom": -0.099, "energy_above_hull_meV_per_atom": 33, "cohesive_energy_eV_per_atom": 3.07, "band_gap_eV": 0.0, "states_at_fermi_level_per_eV_per_atom": 0.26, "unenhanced_sommerfeld_coefficient_mJ_per_K2_per_mol_of_atoms": 0.61, "density_g_per_cm3": 10.03, "volume_Å3_per_atom": 22.84, "magnetic_order": "none", "formation_energy_with_spin_orbit_eV_per_atom": -0.092, "band_gap_with_spin_orbit_eV": 0.0, "states_at_fermi_level_with_spin_orbit_per_eV_per_atom": 0.26, "dimensions_of_bonding": 3, "is_polar": false, "nearest_neighbours_Å": {"Au–Se": 2.49}, "neighbours": {"Au": "4 Se (2 at 2.49 and 2 at 2.70 Å) [AuSe₄ square, angles 83 to 97°]", "Se": "4 Au (2 at 2.49 and 2 at 2.70 Å)"}, "shortest_distances_of_other_pairs_Å": {"Au–Au": 3.68}, "lowest_mixture_of_other_formulas": [{"formula": "AuSe2", "space_group": "Pma2", "share_of_atoms": 0.75, "formation_energy_eV_per_atom": -0.054, "structure_is_by_analogy": true}, {"formula": "Au", "share_of_atoms": 0.25}], "energy_above_that_mixture_meV_per_atom": -58}, "measured": ["Measured on AuSe (β, C2/m): band gap 0.7 eV (bulk).", "Measured on AuSe (monoclinic, C2/m): formation enthalpy -7.9 kJ/mol (298 K).", "Measured on AuSe (C2/m): formation enthalpy -8.36 kJ/mol (with 3–5% of the gold replaced by silver, at 298 K, by solid-state galvanic cells).", "Measured on AuSe (C2/m): volume 23.02 Å³/atom (diffraction)."], "structure": {"cell": {"a": 6.171, "b": 4.764, "c": 6.597, "beta": 109.6}, "sites": [["Au", "4c", 0.25, 0.25, 0], ["Se", "4e", 0, 0.1017, 0.25]], "relaxed_in": "r²SCAN", "before_relaxation": {"source": "a calculated one from the Alexandria database", "space_group": "C2/c", "cell": {"a": 6.234, "b": 4.899, "c": 6.619, "beta": 108.77}, "sites": [["Au", "4c", 0.25, 0.25, 0], ["Se", "4e", 0, 0.0934, 0.25]]}}, "notes_on_the_results": {"notes": ["Through its 4 Se, Au shares edges with 2 Au, and corners with 8 Au (Au–Se–Au 95 to 150°).", "The crystal lies 33 meV per atom above another structure of this formula, a measured one (COD 1510294) in space group C2/m. That structure has a formation energy of −0.132 eV per atom and 25.1 Å³ per atom, and is listed with 4 atoms in its primitive cell. On its own mesh of k-points, that structure's gap is 0.3 eV in r²SCAN (a full calculation, which looks between those k-points, may find it up to 1 eV narrower, or closed).", "No lower state came from starting with parallel spins.", "Its electrons could fill whole bands, but these overlap the next by at least 1.53 eV."]}, "run_times": {"relaxation_and_ground_state": ["The learned potential PET-MAD, first guess at the structure, which DFT may not use (4 atoms): 12 s on 4 vCPUs (AMD EPYC).", "r²SCAN single point, 4 runs (4 atoms): from 8 s (96 k-points, spin-polarised) to 21 s (360 k-points, spin-polarised, light settings) on 4 vCPUs (Intel Xeon), summing to 53 s.", "r²SCAN relaxation (4 atoms, 384 k-points, 7 steps): 29 s on 4 vCPUs (Intel Xeon).", "r²SCAN relaxation (4 atoms, 2,400 k-points, 6 steps): 15 s on 16 vCPUs (AMD EPYC).", "r²SCAN single point with band energies (4 atoms, 480 k-points, bands at 674 k-points): 7 s on 16 vCPUs (AMD EPYC).", "r²SCAN single point with density of states (4 atoms, 1,600 k-points): 16 s on 16 vCPUs (AMD EPYC).", "r²SCAN+SOC single point with density of states (4 atoms, 1,600 k-points): 31 s on 16 vCPUs (AMD EPYC).", "Together these used 25 vCPU-minutes."]}}